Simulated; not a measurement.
{"formula": "SrBiCuSe3", "space_group": "P2_1/m", "property": "Seebeck coefficient against doping and temperature", "of": {"carriers": "holes"}, "method": {"name": "Boltzmann equation at a constant relaxation time, on r²SCAN's bands with spin–orbit coupling and without rVV10", "program": "The DFT code and BoltzTraP2 26.3.1", "known_error": "In our tests on 18 doped crystals with gaps under 1 eV in r²SCAN, it missed 76 measured coefficients by 24 μV/K in the median, and nine in ten by under 100. Our checks add no k-points between the lines that a note describes, so a value can occasionally be off by several times what they show, above all where many bands cross near an edge, as in a supercell."}, "notes": ["The undoped values hang on the gap, and the coefficient above all on the assumption that electrons and holes have the same relaxation time. At 300 K they hold only for a perfect crystal, since a real one's defects can outnumber so few carriers.", "Each mass is that of one parabolic band with as many holes and the same conductivity or Seebeck coefficient. Those are of the holes alone, and count the undoped crystal's own among them.", "While one sign of carrier conducts, the coefficient depends on how the relaxation time changes with energy, and not on its length. The second set of values has scattering in proportion to the density of states, which in doped crystals missed measurements by more, nearly always falling short, and sometimes had the wrong sign.", "The highest power factor is sought among the dopings of 10¹⁷ to 10²¹ per cm³ that give the coefficient the carriers' own sign, and leave the Fermi level within 0.5 eV of the gap.", "Doping only moves the Fermi level in the static crystal's bands, which is crude at 10²¹ per cm³. Phonon drag and polarons are left out, and whether the crystal can be so doped or so heated isn't calculated.", "The remaining notes are on the crystal's structure and ground state.", "The ground state's two gaps alone don't show whether spin–orbit coupling has inverted the bands.", "r²SCAN+rVV10 puts Cu's and Ag's filled d levels too high, so such a compound's gap is typically 0.6 to 1.1 eV too narrow, and can close.", "With spin–orbit coupling a gap in r²SCAN+rVV10 is usually too narrow, unless the bands are inverted, so it needn't be nearer the real one than the gap without."], "caution": "Some of these results are doubtful; see the notes after them.", "values": {"net_doping_per_cm3": [1e+18, 1e+19, 1e+20, 1e+21], "seebeck_coefficient_microvolt_per_K": {"300 K": [600, 434, 234, 21], "600 K": [-124, 119, 256, 47], "900 K": [-95, -60, 177, 77]}, "seebeck_coefficient_with_scattering_by_density_of_states_microvolt_per_K": {"300 K": [491, 462, 264, 34], "600 K": [-274, -138, 260, 48], "900 K": [-176, -163, 70, 62]}, "seebeck_coefficient_by_axis_microvolt_per_K": {"best conducting": {"300 K": [609, 435, 234, 21], "600 K": [-68, 175, 258, 45], "900 K": [-55, -17, 197, 72]}, "second": {"300 K": [-34, 358, 172, 66], "600 K": [-386, -427, 178, 184], "900 K": [-285, -295, -316, 248]}, "third": {"300 K": [548, 384, 177, 101], "600 K": [-98, 194, 65, 287], "900 K": [-124, -67, 291, 228]}}, "conductivity_over_relaxation_time_1e18_per_ohm_m_s": {"300 K": [0.022, 0.22, 2.2, 17], "600 K": [0.4, 0.39, 2.0, 15], "900 K": [1.6, 1.6, 2.1, 13]}, "conductivity_over_relaxation_time_by_axis_1e18_per_ohm_m_s": {"best conducting": {"300 K": [0.066, 0.64, 6.4, 51], "600 K": [0.98, 1.0, 5.8, 45], "900 K": [4.0, 3.9, 6.1, 39]}, "second": {"300 K": [0.00092, 0.0056, 0.048, 0.36], "600 K": [0.21, 0.11, 0.042, 0.51], "900 K": [0.84, 0.72, 0.25, 0.76]}, "third": {"300 K": [0.00041, 0.0037, 0.033, 0.037], "600 K": [0.006, 0.0066, 0.031, 0.19], "900 K": [0.043, 0.042, 0.062, 0.37]}}, "undoped_seebeck_coefficient_microvolt_per_K": {"300 K": -304, "600 K": -149, "900 K": -98}, "undoped_seebeck_coefficient_with_scattering_by_density_of_states_microvolt_per_K": {"300 K": -577, "600 K": -281, "900 K": -177}, "undoped_seebeck_coefficient_by_axis_microvolt_per_K": {"best conducting": {"300 K": -214, "600 K": -96, "900 K": -59}, "second": {"300 K": -668, "600 K": -380, "900 K": -283}, "third": {"300 K": -93, "600 K": -134, "900 K": -130}}, "undoped_conductivity_over_relaxation_time_1e18_per_ohm_m_s": {"300 K": 0.0075, "600 K": 0.42, "900 K": 1.7}, "undoped_conductivity_over_relaxation_time_by_axis_1e18_per_ohm_m_s": {"best conducting": {"300 K": 0.018, "600 K": 1.0, "900 K": 4.1}, "second": {"300 K": 0.0045, "600 K": 0.23, "900 K": 0.85}, "third": {"300 K": 9.5e-05, "600 K": 0.0062, "900 K": 0.044}}, "undoped_carriers_of_each_sign_per_cm3": {"300 K": 8.6e+16, "600 K": 5.7e+18, "900 K": 2.8e+19}, "fermi_level_below_the_valence_band_top_eV": {"300 K": [-0.14, -0.08, -0.02, 0.14], "600 K": [-0.22, -0.18, -0.07, 0.14], "900 K": [-0.24, -0.22, -0.13, 0.12]}, "conductivity_mass_in_electron_masses": {"300 K": [1.3, 1.3, 1.3, 1.6], "600 K": [1.4, 1.4, 1.5, 1.8], "900 K": [1.6, 1.6, 1.7, 2.1]}, "seebeck_mass_in_electron_masses": {"300 K": [3.0, 2.9, 2.8, 0.71], "600 K": [1.9, 1.9, 1.8, 0.8], "900 K": [1.4, 1.4, 1.4, 0.9]}, "highest_power_factor_over_relaxation_time_1e10_W_per_m_K2_s": {"300 K": 13, "600 K": 15, "900 K": 15}, "doping_at_that_power_factor_per_cm3": {"300 K": 2e+20, "600 K": 2e+20, "900 K": 4e+20}, "seebeck_coefficient_at_that_power_factor_microvolt_per_K": {"300 K": 189, "600 K": 187, "900 K": 162}, "gap_of_these_bands_eV": 0.35}, "structure": {"cell": {"a": 8.704, "b": 4.108, "c": 8.971, "beta": 102.7}, "sites": [["Sr", "2e", 0.1774, 0.25, 0.2408], ["Bi", "2e", 0.6671, 0.25, 0.1624], ["Cu", "2e", 0.0724, 0.25, 0.5751], ["Se", "2e", 0.1025, 0.25, 0.8668], ["Se", "2e", 0.5707, 0.25, 0.8261], ["Se", "2e", 0.7842, 0.25, 0.4894]], "relaxed_in": "r²SCAN+rVV10", "starting_structure": "a calculated one from the Alexandria database"}, "ground_state": {"method": "r²SCAN+rVV10", "program": "dft", "energy_above_hull_meV_per_atom": 25, "magnetic_order": "none"}, "notes_on_the_results": {"notes": ["The undoped crystal's own electrons and holes change the coefficient by 10 μV/K or more up to 10¹⁸ per cm³ at 300 K, up to 10¹⁹ at 600 K and up to 10²⁰ at 900 K, and the second set's often at heavier doping and lower temperature too. Those values, of which some even have their sign reversed, hang on the gap, and on giving electrons and holes the same relaxation time. r²SCAN usually makes a gap too narrow. HSE06 gives these bands a gap of 0.93 eV.", "The bands have a gap of 0.35 eV, against a gap of 0.96 eV without spin–orbit coupling.", "Within 0.3 eV of their top, the valence bands have maxima at the zone-boundary point k = (0, 0, 0.5) (one valley). Here k is in the reciprocal axes of the conventional cell. Valleys with a barrier of under 15 meV between them count as one. Where two bands cross, the interpolation can make the crossing look like a valley.", "The sums count the calculated bands' states within 1.2 eV of the band edges, with BoltzTraP2's limit on the Fermi function's argument (fd._FD_XMAX) set to 60. For the second set, our script finds the mean squared velocity at each energy in bins of 0.005 meV, on up to eight randomly shifted k-meshes.", "BoltzTraP2 interpolated the bands from 1,235 k-points that symmetry leaves distinct, and misses further points near the edges by about 1 meV. The crystal's lattice planes lie up to 8.8 Å apart, so each k-point near a band edge was put on a line of 16 across the zone, at right angles to those planes. As a check, the sums were repeated with lines of half as many, and with a Fourier series that is smoother from one line to the next, each time with other random shifts. That changes the given tables of Seebeck coefficients and conductivities by 2% or less, with a coefficient's size taken as at least 86 μV/K and at most 500.", "The values without an axis are for grains of all orientations side by side. In so low a symmetry the axes are the conductivity's principal ones, which are found anew at each doping and temperature. It can conduct under 5% as well along the second and along the third as it does at best, so the coefficient there is of little use, and a few carriers of the other sign can set it."]}, "run_times": {"this_property": ["r²SCAN single point, 2 runs (12 atoms): 13 s (36 k-points) and 31 s (140 k-points) on 4 vCPUs (AMD EPYC).", "r²SCAN single point with band energies (12 atoms, 36 k-points, bands at 73 k-points): 12 s on 16 vCPUs (AMD EPYC).", "r²SCAN single point with band energies (12 atoms, 36 k-points, bands at 17 k-points): 19 s on 4 vCPUs (AMD EPYC).", "r²SCAN+SOC single point with band energies, 4 runs (12 atoms, 36 k-points): from 24 s (bands at 44 k-points) to 2.1 min (bands at 124 k-points) on 16 vCPUs, summing to 5.1 min.", "r²SCAN+SOC single point with band energies, 4 runs (12 atoms, 36 k-points, bands at 213 k-points): 84 s to 6.5 min each on 16 vCPUs (Intel Xeon), summing to 17 min.", "BoltzTraP2, band interpolation and Boltzmann transport, 3 runs (12 atoms, 8 bands): from 12 s (623 irreducible k-points) to 14 s (1,235 irreducible k-points) on 4 vCPUs (AMD EPYC), summing to 40 s.", "BoltzTraP2, band interpolation and search for valleys (12 atoms, 8 bands, 389 irreducible k-points): 3 s on 4 vCPUs (AMD EPYC).", "Together these used 6.0 vCPU-hours."]}}